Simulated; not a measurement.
{"formula": "La3Al3Si2", "space_group": "Cmcm", "property": "optical response and colour of a metal", "method": {"name": "r²SCAN", "program": "dft", "known_error": "In our tests on 21 metals, its reflectance near 633 nm missed the measured one by 4 percentage points in the median, but by 19 to 28 in copper, TiN and AuAl₂, and in an earlier test by 38 in VN."}, "notes": ["The spectrum is that of independent particles, without local fields or spin–orbit coupling. The free electrons' damping isn't calculated, but taken as 0.1 eV. The transitions between bands are smeared by 0.1 eV, and their lifetimes, which would smooth peaks and dips, are left out.", "A reflectance is a flat surface's at normal incidence, and the colour is that of its mirror reflection in daylight. They and ε are means over polarisations. The film is free-standing and has that mean ε, and the sunlight is AM1.5G. The sphere is far smaller than the wavelength, and a value for a range is a mean over photon energy. The dip is the lowest clear local minimum from 390 to 750 nm, and its place is only rough.", "r²SCAN misplaces the f levels of La, so the transitions from or to them are unreliable.", "The lowest plasmon is taken as the first energy at which ε₁ rises through zero with an ε₂ under 2, or under 5 if that zero is sharp. The strongest peak of energy loss can lie far higher. Over 8 eV ε₁ often grazes zero, so the plasmon can be many eV wide, and another zero could have counted. Its energy hasn't been tested against measurement."], "structure": {"cell": {"a": 4.177, "b": 11.755, "c": 16.318}, "sites": [["La", "4c", 0, 0.0509, 0.25], ["La", "8f", 0, 0.3472, 0.0894], ["Al", "4c", 0, 0.7747, 0.25], ["Al", "8f", 0, 0.0672, 0.0593], ["Si", "8f", 0, 0.3584, 0.6207]], "relaxed_in": "r²SCAN", "starting_structure": "a calculated one from the Alexandria database"}, "values": {"unscreened_plasma_energy_of_free_electrons_eV": 2.51, "least_unscreened_plasma_energy_over_polarisations_eV": 2.41, "polarisation_of_plasmon_and_onset": "along a", "lowest_plasmon_eV": 13.26, "interband_onset_eV": null, "reflectance_percent": {"450 nm": 45, "550 nm": 48, "633 nm": 50, "650 nm": 51}, "permittivity_at_633_nm": {"ε1": 1.1, "ε2": 17}, "dip_in_reflectance": {"wavelength_nm": 430, "reflectance_percent": 44}, "interband_ε2": {"0.5 eV": 44, "0.75 eV": 34, "1 eV": 25, "1.25 eV": 23, "1.5 eV": 20, "2 eV": 17, "3 eV": 14, "5 eV": 8.5}, "colour_CIELAB": {"L*": 75, "a*": 0, "b*": 3, "C*": 3}, "sunlight_absorbed_by_an_opaque_piece_percent": 48, "daylight_through_a_10_nm_film_percent": 28, "width_of_hyperbolic_range_eV": 0.0, "absorption_of_a_small_sphere_in_water_um2_per_um3": {"400 to 700 nm": 15, "700 to 1350 nm": 5.8}, "mean_interband_ε2_from_800_to_2500_nm": 28}, "ground_state": {"method": "r²SCAN", "program": "dft", "energy_above_hull_meV_per_atom": 60, "magnetic_order": "none"}, "notes_on_the_results": {"notes": ["The free electrons' plasma energy is 2.51 eV (2.7 along a, 2.4 along b and 2.4 along c). The plasmon is given for light polarised along a, where the crystal conducts best. That polarisation's ε₁ first rises through zero at 1.07 eV, but with an ε₂ of 21 that is too damped to count as a plasmon. The lowest zero that is sharp, or has little loss, is the plasmon at 13.26 eV.", "For light polarised along a, the ε₂ of the transitions between bands is already over 1 at 0.3 eV, the lowest energy that is looked at, so no onset is given. A clear window, in which it stays under 1 just above the plasmon, is looked for only where the plasmon lies under 5 eV.", "At 633 nm, by axis, ε is −0.43 + 20i along a, 2.7 + 14i along b and 1.0 + 19i along c. Depending on the polarisation, it reflects 54% along a, 44% along b and 52% along c, a contrast of 10 points.", "The absorption of a small sphere of it in water has no strong, clear peak between 0.5 and 5 eV, but rises to 62 μm² per μm³ by 5 eV. The sphere's plasmon needs ε₁ near −3.5 and a small ε₂.", "From 3.03 eV to 3.89 eV, ε₁ is negative for one polarisation and positive for another, and that is the widest of several such stretches. But to count as hyperbolic it has to be larger in size than ε₂ in both, and no such range is 0.05 eV wide. Within that stretch it comes nearest at 3.28 eV, where ε is −3.2 + 15i along a, 2.6 + 12i along b and 0.09 + 12i along c."]}, "run_times": {"this_property": ["r²SCAN single point with independent-particle optics (16 atoms, 225 k-points, 235 bands, k·p interpolation between the k-points): 88 s on 16 vCPUs (AMD EPYC)."]}}